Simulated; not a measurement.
{"formula": "Li7O2Br3", "space_group": "I4/mmm", "property": "Seebeck coefficient against doping and temperature", "of": {"carriers": "electrons"}, "method": {"name": "Boltzmann equation at a constant relaxation time, on r²SCAN's bands with spin–orbit coupling", "program": "The DFT code and BoltzTraP2 26.3.1", "known_error": "In our only tests with gaps over 1 eV in r²SCAN, on three oxides and TiCoSb, whose gaps reach 2.2 eV, it fell short of all 14 measured coefficients, typically by a third. Our checks add no k-points between the lines that a note describes, so a value can occasionally be off by several times what they show, above all where many bands cross near an edge, as in a supercell."}, "notes": ["Each mass is that of one parabolic band with as many electrons and the same conductivity or Seebeck coefficient.", "The values without an axis are for grains of all orientations side by side.", "While one sign of carrier conducts, the coefficient depends on how the relaxation time changes with energy, and not on its length. The second set of values has scattering in proportion to the density of states, which in doped crystals missed measurements by more, nearly always falling short, and sometimes had the wrong sign.", "Doping only moves the Fermi level in the static crystal's bands, which is crude at 10²¹ per cm³. Phonon drag and polarons are left out, and whether the crystal can be so doped or so heated isn't calculated.", "The remaining notes are on the crystal's structure and ground state.", "The gap in r²SCAN is typically 20 to 30% too narrow, by our tests."], "structure": {"cell": {"a": 3.931, "c": 21.619}, "sites": [["Li", "2a", 0, 0, 0], ["Li", "4e", 0, 0, 0.1785], ["Li", "8g", 0, 0.5, 0.0923], ["O", "4e", 0, 0, 0.0912], ["Br", "2b", 0, 0, 0.5], ["Br", "4e", 0, 0, 0.3119]], "relaxed_in": "r²SCAN", "starting_structure": "a calculated one from the Materials Project"}, "values": {"net_doping_per_cm3": [1e+18, 1e+19, 1e+20, 1e+21], "seebeck_coefficient_microvolt_per_K": {"300 K": [-396, -206, -66, -50], "600 K": [-493, -298, -136, -88], "900 K": [-575, -380, -210, -117]}, "seebeck_coefficient_with_scattering_by_density_of_states_microvolt_per_K": {"300 K": [-349, -163, -37, -4], "600 K": [-435, -240, -72, -1], "900 K": [-487, -291, -109, -11]}, "seebeck_coefficient_by_axis_microvolt_per_K": {"a": {"300 K": [-396, -206, -66, -56], "600 K": [-496, -302, -144, -96], "900 K": [-587, -392, -225, -126]}, "c": {"300 K": [-395, -205, -64, -16], "600 K": [-485, -290, -118, -38], "900 K": [-544, -348, -167, -62]}}, "conductivity_over_relaxation_time_1e18_per_ohm_m_s": {"300 K": [0.058, 0.58, 5.3, 41], "600 K": [0.055, 0.54, 5.1, 39], "900 K": [0.05, 0.5, 4.7, 37]}, "conductivity_over_relaxation_time_by_axis_1e18_per_ohm_m_s": {"a": {"300 K": [0.06, 0.59, 5.5, 52], "600 K": [0.057, 0.57, 5.4, 50], "900 K": [0.054, 0.54, 5.2, 48]}, "c": {"300 K": [0.055, 0.54, 4.9, 18], "600 K": [0.051, 0.5, 4.5, 17], "900 K": [0.043, 0.42, 3.7, 16]}}, "fermi_level_above_the_conduction_band_bottom_eV": {"300 K": [-0.05, 0.02, 0.16, 0.44], "600 K": [-0.16, -0.04, 0.13, 0.42], "900 K": [-0.3, -0.12, 0.09, 0.4]}, "conductivity_mass_in_electron_masses": {"300 K": [0.48, 0.49, 0.53, 0.69], "600 K": [0.51, 0.52, 0.56, 0.72], "900 K": [0.56, 0.56, 0.6, 0.76]}, "seebeck_mass_in_electron_masses": {"300 K": [0.47, 0.47, 0.48, 1.7], "600 K": [0.5, 0.5, 0.57, 1.5], "900 K": [0.63, 0.64, 0.75, 1.4]}, "highest_power_factor_over_relaxation_time_1e10_W_per_m_K2_s": {"300 K": 10, "600 K": 30, "900 K": 51}, "doping_at_that_power_factor_per_cm3": {"300 K": 8e+20, "600 K": 1e+21, "900 K": 1e+21}, "seebeck_coefficient_at_that_power_factor_microvolt_per_K": {"300 K": -55, "600 K": -88, "900 K": -117}, "with_a_coefficient_of_at_least_100_microvolt_per_K": {"highest_power_factor_over_relaxation_time_1e10_W_per_m_K2_s": {"300 K": 2.8, "600 K": 27}, "doping_at_that_power_factor_per_cm3": {"300 K": 3e+19, "600 K": 7e+20}, "seebeck_coefficient_at_that_power_factor_microvolt_per_K": {"300 K": -134, "600 K": -101}}, "gap_of_these_bands_eV": 5.28}, "ground_state": {"method": "r²SCAN", "program": "dft", "energy_above_hull_meV_per_atom": 23, "magnetic_order": "none"}, "notes_on_the_results": {"notes": ["The bands have a gap of 5.28 eV, against a gap of 5.28 eV without spin–orbit coupling.", "Within 0.3 eV of their bottom, the conduction bands have minima at Γ (one valley).", "The sums count the calculated bands' states within 1.2 eV of the band edges, with BoltzTraP2's limit on the Fermi function's argument (fd._FD_XMAX) set to 60. For the second set, our script finds the mean squared velocity at each energy in bins of 0.005 meV, on up to eight randomly shifted k-meshes.", "BoltzTraP2 interpolated the bands from 549 k-points that symmetry leaves distinct, and misses further points near the edges by about 1 meV. The crystal's lattice planes lie up to 10.8 Å apart, so each k-point near a band edge was put on a line of 16 across the zone, at right angles to those planes. As a check, the sums were repeated with lines of half as many, and with a Fourier series that is smoother from one line to the next, each time with other random shifts. That changes the given tables of Seebeck coefficients and conductivities by 1% or less, with a coefficient's size taken as at least 86 μV/K and at most 500.", "The highest power factor is sought among the dopings of 10¹⁷ to 10²¹ per cm³ that give the coefficient the carriers' own sign, and leave the Fermi level within 0.5 eV of the gap. At 600 and 900 K it is still rising at one of those limits. At 300 and 600 K its coefficient is under 100 μV/K in size, so the carriers' own conduction of heat would leave a poor thermoelectric."]}, "run_times": {"this_property": ["r²SCAN+SOC single point with band energies, 3 runs (12 atoms, 64 k-points): from 6 s (bands at 17 k-points) to 18 s (bands at 120 k-points) on 16 vCPUs (AMD EPYC), summing to 31 s.", "r²SCAN+SOC single point with band energies, 2 runs (12 atoms, 64 k-points): 38 s (bands at 209 k-points) and 42 s (bands at 210 k-points) on 16 vCPUs (Intel Xeon).", "BoltzTraP2, band interpolation and Boltzmann transport, 3 runs (12 atoms, 9 bands): from 15 s (549 irreducible k-points) to 17 s (303 irreducible k-points) on 4 vCPUs (AMD EPYC), summing to 49 s.", "BoltzTraP2, band interpolation and search for valleys (12 atoms, 9 bands, 136 irreducible k-points): 3 s on 4 vCPUs (AMD EPYC).", "Together these used 33 vCPU-minutes."]}}